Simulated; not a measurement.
{"formula": "WSe2", "space_group": "R3m", "property": "Raman spectrum", "method": {"name": "harmonic modes at Γ, from force constants by displacements in r²SCAN+rVV10, and Born charges and Raman tensors by perturbation theory in r²SCAN, with Placzek's formula for a powder's areas at 532 nm and 300 K, off resonance", "program": "The DFT code, with our own scripts for the modes, their symmetries and their areas", "known_error": "In our tests on 40 insulators, half of 110 measured Raman lines were met within 1.4%, and nine in ten within 7%; the line of largest area was the one that is measured strongest in 8 of 10 crystals (whose spectra we took from memory), and no efficiency was set against a measured one."}, "notes": ["Strongest means of largest area. Widths aren't calculated, and a narrow line may stand taller.", "Only a few kinds of bond are examined in naming a mode's motion, so it may also stretch others.", "Polar modes are given at their transverse frequencies, with only the Raman area that is scattered within about 15 cm⁻¹ of those. Their longitudinal and oblique waves scatter at other frequencies, and are left out of the lines, the total and the shares.", "Stability away from Γ wasn't calculated.", "The values leave out spin–orbit coupling.", "The remaining notes are on the crystal's structure and ground state.", "The gap in r²SCAN+rVV10 is typically 20 to 30% too narrow, by our tests.", "With spin–orbit coupling a gap in r²SCAN+rVV10 is usually too narrow, so it needn't be nearer the real one than the gap without."], "caution": "Some of these results are doubtful; see the notes after them.", "values": {"lines_allowed_by_symmetry": 4, "strongest_line_cm-1": 255, "strongest_line_percent_of_area": 75, "strongest_line_efficiency_1e-9_per_cm_per_sr": 2800, "total_efficiency_1e-9_per_cm_per_sr": 3800, "lines": [{"frequency_cm-1": 176, "symmetry": "E", "area_percent_of_strongest": 1, "kinetic_energy_and_motion": "Se 100%"}, {"frequency_cm-1": 248, "symmetry": "E", "area_percent_of_strongest": 32, "kinetic_energy_and_motion": "Se 54%, W 46%"}, {"frequency_cm-1": 255, "symmetry": "A1", "area_percent_of_strongest": 100, "kinetic_energy_and_motion": "Se 100%"}, {"frequency_cm-1": 308, "symmetry": "A1", "area_percent_of_strongest": "<1", "kinetic_energy_and_motion": "Se 54%, W 46%; stretches W–Se"}], "optical_modes_by_where_symmetry_allows_them": {"Raman and infrared": "2A1 + 2E"}, "mean_electronic_permittivity": 11.69}, "structure": {"cell": {"a": 3.302, "c": 19.741}, "sites": [["W", "3a", 0, 0, 0], ["Se", "3a", 0, 0, 0.2491], ["Se", "3a", 0, 0, 0.4177]], "relaxed_in": "r²SCAN+rVV10", "starting_structure": "a calculated one from the Alexandria database"}, "ground_state": {"method": "r²SCAN+rVV10", "program": "dft", "energy_above_hull_meV_per_atom": 0, "magnetic_order": "none"}, "notes_on_the_results": {"notes": ["In the vibration at 255 cm⁻¹, with the largest move of an atom taken as 0.1 Å, the first-order changes of length include +0.06 to +0.07 Å for W–Se (2.53 Å long).", "For the three strongest lines, the sites with at least 15% of the kinetic energy are: Se2 (51%) and Se1 (49%) in the A1 line at 255 cm⁻¹; W (46%), Se1 (27%) and Se2 (27%) in the E line at 248 cm⁻¹; Se2 (50%) and Se1 (50%) in the E line at 176 cm⁻¹. An element's sites are numbered in the structure's order.", "With a least direct gap of only 1.70 eV in r²SCAN+rVV10, the Raman strengths are rough, and in our test a gap of 1.2 eV gave ZnO the wrong strongest line. They grow fast as a gap narrows, so any error in the gap shows in them, and a laser of 2.33 eV that is near the real gap, or above it, gives other strengths, by resonance."]}, "run_times": {"this_property": ["r²SCAN+rVV10 finite-difference Γ-point phonons with their ground state (3 atoms, 256 k-points): 26 s on 4 vCPUs (AMD EPYC).", "r²SCAN DFPT permittivity and Born charges with their ground state (3 atoms, 256 k-points, further k-points of its own for the field's response): 20 s on 4 vCPUs (AMD EPYC).", "r²SCAN DFPT Raman tensors and χ⁽²⁾ with their ground state (3 atoms, 7×7×7 k-mesh, 14×14×14 k-mesh for the density and further k-points of its own for the field's response): 59 s on 16 vCPUs (AMD EPYC).", "Together these used 19 vCPU-minutes."]}}